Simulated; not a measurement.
{"formula": "SrTeSe3", "space_group": "Pnma", "property": "point defect", "of": {"defect": "Te vacancy"}, "method": {"name": "HSE06 supercell at one k-point, with the atoms held where r²SCAN+rVV10 left them after a search in PBEsol, and corrected for its size", "program": "VASP 6.6.1, with our DFT code for the band gap and the permittivities, our DFT code for the step to the valence-band top, and pydefect 0.10.1 for the correction", "known_error": "This sort of defect wasn't checked systematically, but donors' levels deeper than 0.1 eV were 0.3 eV from measured ones on average, and anion vacancies' 0.5 eV. Any check of this hybrid's levels against measurement, here or in the notes, used r²SCAN's step from the supercell's highest filled level to the valence-band top. None was repeated with the hybrid's own step, which is used here. That step is calculated in our DFT code, and is taken to be the same in VASP."}, "notes": ["Only the nearest neighbours are listed, so longer bonds may be left out.", "The remaining notes are on the crystal's structure and ground state.", "The ground state's band edges weren't searched for again with spin–orbit coupling, so its gap with that may be too wide. The ground state's two gaps alone don't show whether spin–orbit coupling has inverted the bands."], "caution": "Some of these results are doubtful; see the notes after them.", "structure": {"cell": {"a": 8.624, "b": 4.186, "c": 14.919}, "sites": [["Sr", "4c", 0.0916, 0.25, 0.1743], ["Te", "4c", 0.3311, 0.25, 0.9357], ["Se", "4c", 0.1867, 0.25, 0.7819], ["Se", "4c", 0.3603, 0.25, 0.4996], ["Se", "4c", 0.4711, 0.25, 0.1231]], "relaxed_in": "r²SCAN+rVV10", "starting_structure": "a calculated one from the Alexandria database"}, "values": {"host_band_gap_eV": 0.35, "stable_charges": [2, 0], "transition_levels": [{"charges": "+2/0", "above_valence_band_eV": 0.13, "below_conduction_band_eV": 0.21}]}, "ground_state": {"method": "r²SCAN+rVV10", "program": "our DFT code", "energy_above_hull_meV_per_atom": 23, "magnetic_order": "none"}, "notes_on_the_results": {"notes": ["Charges from +2 to −4 were calculated, in a supercell of 60 atoms whose images lie 9.6 Å apart. There, at one mean-value k-point, away from Γ, VASP relaxed 55 defect structures with PBEsol, and then, with r²SCAN+rVV10, the best at each charge that the defect held. A relaxation stops, often at its first step in the second functional, once it is predicted to gain under 4 meV more in the first or 8 meV in the second, and that gain is counted. One that runs out of steps may have up to 50 meV left. The size correction (after Kumagai and Oba) uses a static permittivity taken as 25 to over 200 by axis. In our DFT code's perturbation theory with r²SCAN a polar vibration is too near zero in frequency to fix the permittivity, and that vibration is taken as real and very soft. That functional gives this crystal a direct gap of only 0.37 eV, so the permittivity is a rough one, from a coarse k-mesh that avoids the points of high symmetry.", "VASP then ran HSE06 on four of the defect's structures and on the perfect cell, with the atoms held. Those are the states that were stable in r²SCAN or might become so. The valence-band top is the perfect cell's highest level, moved by HSE06's own step from its k-point to the true top, and the gap of 0.3 eV is HSE06's by our DFT code. These values leave out spin–orbit coupling, which narrows the ground state's gap by 0.06 eV. The step from the perfect cell's highest filled level to the valence-band top is 0.30 eV, by two HSE06 runs in our DFT code on r²SCAN+rVV10's structures: the perfect supercell at its one k-point, and the crystal's own cell on a k-mesh. Having only one k-point shifts that level, usually downwards through the exact exchange, and counting the step from it cancels that error.", "A hybrid can put a charge's structures and spins in another order than r²SCAN+rVV10 does, and tends to favour bonds between anions. So any other one that r²SCAN+rVV10 had relaxed was to be repeated too, if by r²SCAN+rVV10's differences of energy it would come within 0.2 eV of being stable in HSE06, within 0.5 eV at a charge that HSE06 hadn't yet run, or within 0.8 eV where it has more such bonds than r²SCAN+rVV10's choice. That added five runs, at a charge of +2 and −2, but none of them changes the stable states.", "As the Fermi level rises through the gap, the defect's charge goes from +2 to 0. (+2/0) lies 0.13 eV above the valence-band top and 0.21 eV below the conduction-band bottom. It takes more than one electron at once (negative U), and there the charge +1 lies at most 0.13 eV higher (as 0 with a free hole). No negative state was found to be stable in the gap (though the crossing (0/−4) lies only 0.30 eV inside the conduction band).", "Counting from the valence-band top, the study from r²SCAN+rVV10's energies, in the same gap, has (+2/0) at 0.11 eV.", "At a charge of 0, one Se atom nearby moves 2.3 Å, into the empty site, and then has 2 Se at 2.42 Å. At a charge of +2, one Se atom nearby moves 2.7 Å, into the empty site, and then has 2 Se at 2.40 to 2.44 Å.", "At a charge of −2 or above, the vacancy's holes can bond the anions around it in many ways. So further starting structures brought those anions together, or moved one towards the empty site. The most promising new structures, if any, were also relaxed in r²SCAN+rVV10, and count where it finds them clearly lower. A still lower one isn't ruled out. That near the valence-band top, and at so high a charge, (+2/0) may not lie in the gap at all, given the error of the correction for the cell's size.", "The remaining notes are on the crystal's structure and ground state.", "The crystal lies 23 meV per atom above another structure of this formula, one built by analogy with a form of SrBiSe₃, in space group P2_12_12_1.", "In r²SCAN+rVV10, a gap as narrow as this crystal's is often half the real one, or less."]}, "run_times": {"this_property": ["Our DFT code, r²SCAN single point, 2 runs (20 atoms): 15 s (16 k-points) and 29 s (72 k-points) on 4 vCPUs (AMD EPYC).", "Our DFT code, r²SCAN single point with band energies, 4 runs (20 atoms, 48 k-points): from 12 s (bands at 11 k-points) to 28 s (bands at 80 k-points) on 16 vCPUs (AMD EPYC), summing to 70 s.", "Our DFT code, r²SCAN single point with band energies (20 atoms, 32 k-points, bands at 4 k-points): 33 s on 4 vCPUs (Intel Xeon).", "Our DFT code, HSE06 single point with band energies, 3 runs (20 atoms, 32 k-points): from 7.7 min (bands at 8 k-points) to 8.8 min (bands at 7 k-points) on 32 vCPUs (Intel Xeon), summing to 24 min.", "Our DFT code, r²SCAN DFPT permittivity and Born charges with their ground state (20 atoms, 24 k-points): 16 min on 16 vCPUs (Intel Xeon).", "Our DFT code, r²SCAN DFPT Γ-point phonons with their ground state (20 atoms, 24 k-points): 89 min on 16 vCPUs (Intel Xeon).", "pydefect, finite-size charge corrections, 61 runs: 2 to 7 s each on 4 vCPUs, summing to 3.3 min.", "Our DFT code, HSE06 single point of the perfect supercell for the step to the valence-band top (60 atoms, 1 k-point): 14 s on 16 vCPUs (Intel Xeon).", "Our DFT code, HSE06 single point with band edges for the step to the valence-band top (20 atoms, 36 k-points): 18 s on 16 vCPUs (Intel Xeon).", "Its runs, timed or not, include those on the perfect crystal, and the semilocal search for the defect's structures."]}}